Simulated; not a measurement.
{"film": "organosilicate glass (SiCOH) with CH₂ as a quarter of its bridges", "guest": "Mn", "charge": "0", "method": "Plane-wave PAW DFT in our DFT code, at Γ, in fixed periodic cells with one added atom of the guest. Many starts were proposed by a learned potential, and r²SCAN found every structure here, with a cutoff of 330 eV, coarse grids and a held total spin. Energies are single points at those structures, with a free spin and the program's search for lower electronic states, in r²SCAN, r²SCAN+rVV10 and PBEsol at 570 eV, and in HSE06 and DD-PBE0 at 510 eV. (The cutoffs are smooth, and the program's warnings quote their upper ends, 10% higher.) Another method may prefer another site, spin or path than r²SCAN's. DD-PBE0 is PBE0 with 1/ε∞ of exact exchange, here 0.44. A full shell with a wide gap was tested for a magnetic state only in r²SCAN. There is no spin–orbit coupling, and no thermal or zero-point term. A cell's highest filled and lowest empty Kohn–Sham levels are given where they lie at the guest, shifted for its images, which can put them outside the gap.", "cells": "The film is modelled by 5 periodic cells, with no surface, which were chosen from 12 for a low energy and a wide gap. Each was built from chosen groups, with no dangling bond, by Wooten, Winer and Weaire's bond switching on our own rough springs, at a chosen 1.75 g/cm³, so its chemistry is assumed, and a deposited film has more defects. The learned potential PET-MAD-S 1.6 then relaxed each, with or without a brief anneal, and kept whichever of 50 or more local disturbances lowered it, and r²SCAN+rVV10 relaxed it to zero stress. This record uses 3 of them.", "check_against_measurements": "This film and charge haven't been checked. In the method's main check, which it missed, singly charged ions' barriers in SiO₂ and As₂Se₃ were about a quarter too low. Six looser comparisons were from 56% too low to 31% too high, and four disputed or doubtful measurements were missed by factors of 2 to 9.", "known_errors": "Cells' barriers scatter by a median 21% of their mean. A missed chain leaves a barrier too high, and a missed site too low. Searched twice as hard from another seed, 11 barriers under 2.8 eV moved by a mean of 7% (37% at worst). Higher ones are usually too high: 11 moved by a mean of 12% (39% at worst), mostly downwards. The RPA, at r²SCAN's structures, differed from 113 full shells' barriers by a mean of 4%, and VASP's r²SCAN from 14 barriers by 1%. In cells four times as large, 9 barriers at charge +1 moved by a mean of 1.4%, and 3 other saddles weren't found again. Real films have rarer and deeper traps, and other defects, than a few small cells do.", "film_alone": {"atoms_in_a_cell": {"Si": 32, "C": 16, "O": 48, "H": 32}, "density_g_per_cm3": 1.85, "r²SCAN_permittivity_at_Γ_as_a_median_of_three_cells": {"static": 3.51, "optical": 2.25}, "gap_at_Γ_eV": {"r²SCAN": 5.6, "r²SCAN+rVV10": 5.43, "PBEsol": 5.04, "HSE06": 6.34, "DD-PBE0": 8.67}}, "definitions": "A cell's barrier is the highest top on the lowest chain of hops found that takes the guest from its lowest site to a site at least 10 Å away, and counts from the lowest site. The search, in r²SCAN, pulled the guest from the low sites in many directions, ran elastic bands between some of them, converged the saddles that mattered, and relaxed to both sides of each. The other methods were run only at the first site and r²SCAN's one or two highest tops, so they can miss their own highest. It's that atom's own barrier, with no field and no other defect. The charge is the whole cell's, and the barrier has no correction for its images. The film's strain energy is that of its atoms as they stand, with the guest taken away, over the untouched film. Its lasting change compares the last site with the first, each emptied and relaxed. Two of the film's atoms count as bonded up to 0.33 Å over their covalent radii's sum, unless both are Si, Ge, B or P and they share two or more N, O or C neighbours. A bond is listed as broken or made only if their distance also changes by over 0.5 Å, and a metal's contacts with metals, Si or Ge aren't listed.", "this_charge's_mean_energy_over_the_stablest_at_mid-gap_eV": {"r²SCAN": 0.0, "HSE06": 0.0}, "mean_barrier_eV": {"r²SCAN": 2.3, "r²SCAN+rVV10": 2.27, "PBEsol": 2.05, "HSE06": 2.48, "DD-PBE0": 2.7}, "methods_spread_percent_of_r²SCAN's": 28, "methods_agree_on_the_cells'_order": false, "rates": {"about": "log₁₀ of the rate a second of such a move, from each method's mean barrier, with an assumed prefactor of 10¹³ a second, no field, and the film and the charge unchanged. An error of 0.2 eV is 1.5 powers of ten at 400 °C.", "100 °C": {"r²SCAN": -18.1, "r²SCAN+rVV10": -17.7, "PBEsol": -14.7, "HSE06": -20.5, "DD-PBE0": -23.5, "r²SCAN's_slowest_and_fastest_cells": [-21.7, -14.4]}, "400 °C": {"r²SCAN": -4.2, "r²SCAN+rVV10": -4.0, "PBEsol": -2.3, "HSE06": -5.6, "DD-PBE0": -7.2, "r²SCAN's_slowest_and_fastest_cells": [-6.2, -2.2]}}, "by_cell": {"cell 1": {"search": "98 pulls and 8 bands met 69 sites and 8 converged saddles, in 5,496 force calls, of which the last 3,803 gained little or nothing.", "barrier_eV": {"r²SCAN": 2.57, "r²SCAN+rVV10": 2.55, "PBEsol": 2.46, "HSE06": 2.65, "DD-PBE0": 2.7}, "r²SCAN": {"lowest_site": {"film's_bonds_changed": {"broken": {"C–H": 1}}, "neighbours_Å": "H 1.68, C 2.09, O 2.17", "guest's_Bader_charge_e": 1.22, "cell's_moment_μB": 5.0, "guest's_Hirshfeld_moment_μB": 4.68, "highest_filled_level": {"over_the_film's_valence_edge_eV": 1.31, "share_on_the_guest": 0.33}, "lowest_empty_level": {"over_the_film's_valence_edge_eV": 4.71, "share_on_the_guest": 0.79}, "film's_strain_energy_eV": 4.89, "atoms_within_3.6_Å_of_the_guest_xyz": "H 0.00 -1.44 0.86; C -0.25 2.07 -0.17; O 0.89 -0.47 -1.92; H 0.60 2.47 -0.73; O 2.82 -0.03 -0.30; H 1.60 -1.17 2.22; H -1.79 -2.43 0.47; O 0.46 1.60 2.60; Si -0.29 2.67 1.56; Si 2.49 -0.90 -1.64; Si -1.84 2.35 -0.98; O -2.99 1.59 -0.07; Si 0.18 -0.81 -3.37; C 2.41 -0.50 2.53; O -1.39 -0.59 -3.21"}, "highest_top": {"distance_from_the_lowest_site_Å": 5.0, "film's_bonds_changed_since_then": "none", "neighbours_Å": "H 1.62, O 2.05, O 2.17, O 2.45", "guest's_Bader_charge_e": 1.25, "cell's_moment_μB": 5.0, "guest's_Hirshfeld_moment_μB": 4.6, "lowest_empty_level": {"over_the_film's_valence_edge_eV": 4.46, "share_on_the_guest": 0.37}, "film's_strain_energy_eV": 5.98, "atoms_within_3.6_Å_of_the_guest_xyz": "H 0.14 -1.51 0.57; O -0.56 -0.19 -1.97; O -1.98 0.05 0.88; O 1.77 -1.09 -1.28; H 0.99 1.94 -1.34; Si 1.09 -0.25 -2.56; O -1.55 2.50 0.30; C 1.67 1.48 -2.07; H 0.08 -0.85 2.96; Si -2.13 -1.26 1.98; Si -2.74 1.51 0.80; Si -2.01 -0.82 -2.50; H -0.03 -2.43 2.26; H 2.63 1.38 -1.56; C -0.58 -1.71 2.86; H 0.22 2.07 2.72; O -2.49 -2.03 -1.55"}, "hops": [{"top_eV": 2.57, "neighbours_at_the_top_Å": "H 1.62, O 2.05, O 2.17, O 2.45", "next_site_eV": 1.43, "neighbours_there_Å": "H 1.66, O 2.19, O 2.23, O 2.25", "guest_moves_Å": 5.3, "film's_largest_move_Å": 6.8, "lesser_sites_passed": 1}, {"top_eV": 2.46, "neighbours_at_the_top_Å": "H 1.62, O 2.15, O 2.35", "next_site_eV": 2.01, "neighbours_there_Å": "H 1.65, O 2.18, O 2.32, O 2.33, O 2.40", "guest_moves_Å": 6.7, "film's_largest_move_Å": 4.6, "lesser_sites_passed": 2}, {"top_eV": 2.33, "neighbours_at_the_top_Å": "H 1.62, O 2.16, O 2.23", "next_site_eV": 2.23, "neighbours_there_Å": "H 1.62, O 2.13, O 2.22", "guest_moves_Å": 3.6, "film's_largest_move_Å": 2.6, "lesser_sites_passed": 1}], "film's_bonds_changed_at_the_end": "none", "lasting_change_in_the_film_eV": 4.21}}, "cell 2": {"search": "4 paths that a learned potential proposed, 150 pulls (8 of them drawing together atoms of the film that had lost a bond) and 19 bands met 76 sites and 15 converged saddles, in 8,562 force calls, of which the last 3,791 gained little or nothing.", "barrier_eV": {"r²SCAN": 2.29, "r²SCAN+rVV10": 2.27, "PBEsol": 1.92, "HSE06": 2.51, "DD-PBE0": 2.81}, "r²SCAN": {"lowest_site": {"film's_bonds_changed": {"broken": {"C–H": 1}}, "neighbours_Å": "H 1.68, C 2.12, O 2.32, O 2.52", "guest's_Bader_charge_e": 1.22, "cell's_moment_μB": 5.0, "guest's_Hirshfeld_moment_μB": 4.71, "highest_filled_level": {"over_the_film's_valence_edge_eV": 1.32, "share_on_the_guest": 0.53}, "lowest_empty_level": {"over_the_film's_valence_edge_eV": 4.91, "share_on_the_guest": 0.76}, "film's_strain_energy_eV": 4.93, "atoms_within_3.6_Å_of_the_guest_xyz": "H -1.08 -0.23 1.27; C 1.49 -0.46 -1.43; O 0.77 2.15 0.39; O -0.70 1.74 -1.69; H 1.76 0.51 -1.85; O -0.95 -1.18 -2.57; Si -0.08 2.96 -0.78; Si 0.66 -1.45 -2.72; H -0.44 -2.28 2.22; Si 2.92 -1.29 -0.76; O -3.05 -1.28 -0.91; O 2.07 -1.47 2.36; Si 2.18 2.41 1.28; O 2.53 1.09 2.17"}, "highest_top": {"distance_from_the_lowest_site_Å": 2.8, "film's_bonds_changed_since_then": "none", "neighbours_Å": "H 1.71, O 2.28, O 2.29", "guest's_Bader_charge_e": 0.58, "cell's_moment_μB": 5.0, "guest's_Hirshfeld_moment_μB": 4.8, "highest_filled_level": {"over_the_film's_valence_edge_eV": 3.63, "share_on_the_guest": 0.37}, "film's_strain_energy_eV": 1.65, "atoms_within_3.6_Å_of_the_guest_xyz": "H 0.11 1.69 0.20; O 2.28 -0.06 0.05; O 0.61 -0.31 -2.19; C 1.02 2.04 -0.90; H -0.62 0.45 2.61; Si 0.41 1.33 -2.45; H -0.53 -1.28 2.63; Si 2.66 1.49 -0.40; O -1.21 1.52 -2.45; C -0.30 -0.40 3.23; H 0.81 3.10 -0.81; Si 3.22 -1.18 0.78; O 1.86 1.31 2.72"}, "hops": [{"top_eV": 0.57, "neighbours_at_the_top_Å": "H 1.65, C 2.15, O 2.30, O 2.60", "next_site_eV": 0.41, "neighbours_there_Å": "H 1.67, O 2.18, C 2.24, O 2.28", "guest_moves_Å": 2.7, "film's_largest_move_Å": 3.9}, {"top_eV": 2.29, "neighbours_at_the_top_Å": "H 1.71, O 2.28, O 2.29", "next_site_eV": 1.29, "neighbours_there_Å": "O 2.46", "guest_moves_Å": 1.9, "film's_largest_move_Å": 3.9}, {"top_eV": 1.71, "neighbours_at_the_top_Å": "O 2.33, O 2.60", "next_site_eV": 1.56, "neighbours_there_Å": "O 2.32", "guest_moves_Å": 7.9, "film's_largest_move_Å": 0.2, "lesser_sites_passed": 2}], "film's_bonds_changed_at_the_end": {"made": {"C–H": 1}}, "lasting_change_in_the_film_eV": 0.0}}, "cell 3": {"search": "138 pulls and 14 bands met 54 sites and 6 converged saddles, in 5,378 force calls, of which the last 3,718 gained little or nothing.", "barrier_eV": {"r²SCAN": 2.03, "r²SCAN+rVV10": 2.0, "PBEsol": 1.78, "HSE06": 2.28, "DD-PBE0": 2.58}, "r²SCAN": {"lowest_site": {"film's_bonds_changed": {"broken": {"C–H": 1}}, "neighbours_Å": "H 1.67, C 2.09, O 2.29", "guest's_Bader_charge_e": 1.2, "cell's_moment_μB": 5.0, "guest's_Hirshfeld_moment_μB": 4.72, "highest_filled_level": {"over_the_film's_valence_edge_eV": 1.49, "share_on_the_guest": 0.28}, "lowest_empty_level": {"over_the_film's_valence_edge_eV": 4.71, "share_on_the_guest": 0.78}, "film's_strain_energy_eV": 4.95, "atoms_within_3.6_Å_of_the_guest_xyz": "H -1.58 0.32 -0.44; C 1.98 0.49 -0.46; O 0.35 -1.60 1.60; H 2.57 -0.27 0.05; H -2.98 -0.82 0.19; Si 2.35 2.15 0.15; Si 2.27 0.35 -2.22; O 1.26 2.69 1.26; Si 1.23 -0.94 2.85; O 0.64 0.54 3.20; O 1.64 -1.06 -2.74; Si -0.03 -3.18 1.20; O 0.77 -3.48 -0.16"}, "highest_top": {"distance_from_the_lowest_site_Å": 1.3, "film's_bonds_changed_since_then": "none", "neighbours_Å": "H 1.65, O 2.34", "guest's_Bader_charge_e": 0.54, "cell's_moment_μB": 5.0, "guest's_Hirshfeld_moment_μB": 4.85, "highest_filled_level": {"over_the_film's_valence_edge_eV": 3.16, "share_on_the_guest": 0.4}, "lowest_empty_level": {"over_the_film's_valence_edge_eV": 5.09, "share_on_the_guest": 0.47}, "film's_strain_energy_eV": 1.62, "atoms_within_3.6_Å_of_the_guest_xyz": "H 0.43 1.29 0.94; C 1.89 1.14 0.66; O 1.74 -0.47 -1.49; H 2.24 0.31 1.28; Si 2.41 0.97 -1.07; O 0.46 -1.05 2.79; H -2.72 -0.10 1.61; O 0.84 -2.91 1.02; O 1.72 2.20 -1.92; Si 0.07 -2.59 2.40"}, "hops": [{"top_eV": 2.03, "neighbours_at_the_top_Å": "H 1.65, O 2.34", "next_site_eV": 1.05, "neighbours_there_Å": "none (the nearest is H at 3.34)", "guest_moves_Å": 3.6, "film's_largest_move_Å": 2.3}, {"top_eV": 1.77, "top_is": "the highest point of a pull or a band, as no saddle converged", "neighbours_at_the_top_Å": "none (the nearest is H at 2.37)", "next_site_eV": 1.31, "neighbours_there_Å": "O 2.45, O 2.56", "guest_moves_Å": 5.0, "film's_largest_move_Å": 0.4}, {"top_eV": 1.83, "neighbours_at_the_top_Å": "none (the nearest is H at 2.46)", "next_site_eV": 1.05, "neighbours_there_Å": "none (the nearest is H at 3.34)", "guest_moves_Å": 7.3, "film's_largest_move_Å": 0.4}, {"top_eV": 1.77, "top_is": "the highest point of a pull or a band, as no saddle converged", "neighbours_at_the_top_Å": "none (the nearest is H at 2.37)", "next_site_eV": 1.31, "neighbours_there_Å": "O 2.45, O 2.56", "guest_moves_Å": 5.0, "film's_largest_move_Å": 0.4}], "film's_bonds_changed_at_the_end": {"made": {"C–H": 1}}, "lasting_change_in_the_film_eV": 0.0}}}, "doubts": ["Some of these results are doubtful; see the notes after them."], "notes_on_the_results": {"doubts": ["In cell 1 the guest leaves the film damaged, so a lower way probably exists, which may be a collective one."]}, "run_times": ["further relaxations at one charge, in r²SCAN at the searches' cutoff, in our DFT code, 3 runs (129 atoms): 128 to 160 s each on one H100.", "a stretch of the search for hops, in r²SCAN at the searches' cutoff, in our DFT code, 4 runs (129 atoms): 878 to 1,294 s each on one H100.", "single points in r²SCAN, with the search for lower states, in our DFT code, 8 runs (128 to 129 atoms): 156 to 814 s each on 8 vCPUs (AMD EPYC 9755).", "single points in r²SCAN, then r²SCAN+rVV10, then PBEsol, with the search for lower states, in our DFT code, 7 runs (129 atoms): 229 to 429 s each on 8 vCPUs (AMD EPYC 9755).", "single points in HSE06, then DD-PBE0, with the search for lower states, in our DFT code, 7 runs (129 atoms): 30 to 49 s each on one H100.", "relaxations of the film with the guest taken out, in r²SCAN at the searches' cutoff, in our DFT code, 3 runs (128 atoms): 244 to 737 s each on 4 vCPUs (AMD EPYC 9755).", "searches for saddles and their ends with a learned potential, and not DFT, 2 runs (129 atoms): 754 to 788 s each on one shared H100.", "saddles from proposed paths, in r²SCAN at the searches' cutoff, in our DFT code (129 atoms): 157 s on one H100."]}